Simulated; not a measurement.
{"formula": "Pd2Ag", "space_group": "I4/mmm", "property": "orbital make-up of the electronic states", "method": {"name": "r²SCAN, with Löwdin's projections of the states", "program": "our DFT code", "known_error": "In our tests on 61 crystals, our DFT code and VASP agreed within 0.05 eV on a centre and 1 point on a share nine times in ten, but another choice of orbitals often changes a share by 10 to 60% of itself, and typically moves a centre by 0.1 eV, or by 0.3 for an early metal's d and 0.7 for a metal's p."}, "notes": ["Our DFT code projects the states on free atoms' orbitals, made orthogonal by Löwdin's method, and our own script averages over energy, so counts and shares are approximate.", "A shell's centre is the mean energy of the middle 80% of its filled states, over all its element's atoms, and its marks are the means around their 10% and 90% points. Its count includes its share of the bonds, so a formally empty shell has one too.", "Energies are from the Fermi level, and states are counted down to −12 eV. A shell may have gaps between its marks, so its centre is a mean and needn't be a level. Weight in a distant band can pull a mark far out, and the centre too.", "Densities of states are of both spins, and are converged to about 5%, except beside narrow peaks and in dips. Those at the Fermi level are averaged over about 0.1 eV, so beside a steep edge they take in its tail.", "The rest of the states lies in shells that aren't named, such as most elements' outer s, or in no orbital, as between the atoms. Most metals' empty p shells aren't projected on, so their neighbours' counts and shares take in part of that weight."], "structure": {"cell": {"a": 2.775, "c": 12.18}, "sites": [["Pd", "4e", 0, 0, 0.3306], ["Ag", "2a", 0, 0, 0]], "relaxed_in": "r²SCAN", "starting_structure": "a calculated one from the Alexandria database"}, "values": {"filled_shells": {"Pd 4d": {"electrons_per_atom": 9.4, "centre_eV": -2.13, "lower_mark_eV": -4.3, "upper_mark_eV": -0.4}, "Ag 4d": {"electrons_per_atom": 9.8, "centre_eV": -4.2, "lower_mark_eV": -5.4, "upper_mark_eV": -2.2}}, "states_at_the_fermi_level_per_eV_per_atom": 0.74, "mean_states_per_eV_per_atom_in_ranges_from_the_fermi_level": {"−1.5 to 0 eV": 1.73, "−0.3 to 0 eV": 1.59, "0 to 0.3 eV": 0.48, "0 to 1.5 eV": 0.32}, "shares_at_the_fermi_level_percent": {"Pd 4d": 85, "Ag 4d": 4, "the rest": 11}, "states_at_the_fermi_level_per_eV_per_atom_of_its_element": {"Pd 4d": 0.94, "Ag 4d": 0.088}}, "ground_state": {"method": "r²SCAN", "program": "our DFT code", "energy_above_hull_meV_per_atom": 12, "magnetic_order": "none"}, "notes_on_the_results": {"notes": ["Within 1.5 eV of the Fermi level the density of states, per eV and atom and averaged over about 0.1 eV, is highest (2.00) at −0.45 eV. Within 1.5 eV of the Fermi level it is lowest (0.24) at +0.85 eV."]}, "run_times": {"this_property": ["Our DFT code, r²SCAN single point with density of states (3 atoms, 13×13×13 k-mesh, 24×24×24 k-mesh for the density of states): 23 s on 4 vCPUs (AMD EPYC)."]}}